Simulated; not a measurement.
{"formula": "BaLa2In2O7", "space_group": "P4_2/mnm", "property": "point defect", "of": {"defect": "F on O's site", "site": ["O", "8j", 0.3136, 0.3136, 0.29]}, "method": {"name": "HSE06 supercell at one k-point, with the atoms held where r²SCAN left them after a search in PBEsol, and corrected for its size", "program": "VASP 6.6.1, with our DFT code for the band gap and the permittivities, and pydefect 0.10.1 for the correction"}, "notes": ["Charges from +1 to −1 were calculated, in a supercell of 96 atoms whose images lie 8.4 Å apart. There, at one mean-value k-point, away from Γ, VASP relaxed 13 defect structures with PBEsol, and then, with r²SCAN, the best at each charge that the defect held. A relaxation stops, often at its first step in the second functional, once it is predicted to gain under 4 meV more in the first or 8 meV in the second, and that gain is counted. One that runs out of steps may have up to 50 meV left. The size correction (after Kumagai and Oba) uses a static permittivity of 22. Of three sites it is on the one that is lowest at a charge of +1, by 0.30 and 0.46 eV in PBEsol. Its other charges were started only there, and on another site its levels may differ. Of the five sites that O has, only three were calculated.", "The remaining notes are on the crystal's structure and ground state.", "The gap in r²SCAN is typically 20 to 30% too narrow, by our tests."], "caution": "Some of these results are doubtful; see the notes after them.", "values": {"host_band_gap_eV": 4.08, "stable_charges": [1, -1], "transition_levels": [{"charges": "+1/-1", "above_valence_band_eV": 3.45, "below_conduction_band_eV": 0.63}]}, "structure": {"cell": {"a": 5.942, "c": 20.798}, "sites": [["Ba", "4f", 0.2421, 0.2421, 0], ["La", "8j", 0.2257, 0.2257, 0.1846], ["In", "8j", 0.2424, 0.2424, 0.3989], ["O", "4e", 0, 0, 0.0914], ["O", "4e", 0, 0, 0.3679], ["O", "4g", 0.2969, 0.7031, 0], ["O", "8h", 0, 0.5, 0.1131], ["O", "8j", 0.3136, 0.3136, 0.29]], "relaxed_in": "r²SCAN", "starting_structure": "a measured one from the Crystallography Open Database"}, "ground_state": {"method": "r²SCAN", "program": "our DFT code", "energy_above_hull_meV_per_atom": 0, "magnetic_order": "none"}, "notes_on_the_results": {"notes": ["VASP then ran HSE06 on three of the defect's structures and on the perfect cell, with the atoms held. Those are the states that were stable in r²SCAN or might become so, and the hybrid hasn't tested any other charge. The valence-band top is the perfect cell's highest level, moved by r²SCAN's step from its k-point to the true top, and the gap of 4.1 eV is HSE06's by our DFT code.", "As the Fermi level rises through the gap, the defect's charge goes from +1 to −1. (+1/−1) lies 3.45 eV above the valence-band top and 0.63 eV below the conduction-band bottom. It takes more than one electron at once (negative U), and there the charge 0 lies 0.62 eV higher by a hydrogen-like estimate.", "Counting from the valence-band top, the study from r²SCAN's energies, in the same gap, has (+1/−1) at 3.32 eV.", "At a charge of +1, it has 3 La at 2.41 to 2.62 Å, 1 In at 2.51 Å and 3 O at 2.89 Å, where O had 3 La at 2.31 to 2.52 Å, 1 In at 2.34 Å and 3 O at 2.92 to 2.96 Å. At a charge of −1, it has 4 La at 2.44 to 2.51 Å and 6 O at 2.70 to 2.86 Å, where O had 3 La at 2.31 to 2.52 Å, 1 In at 2.34 Å and 1 O at 2.96 Å (of which 1 La is now 4.81 Å away and 1 In is now 3.84 Å away), and lies 2.3 Å off the site, and one O atom has moved 2.6 Å towards the defect's site.", "At a charge of −1 the extra electrons spread widely from each of the search's usual starting structures that settled in PBEsol, whose conduction band lies too low. So four distorted starting structures were relaxed again at a k-point where that band lies 1.04 eV higher. The lowest structure that kept those electrons localised was relaxed in r²SCAN at the usual k-point, and kept them there too.", "At a charge of −1 it has moved so far that it is really an interstitial beside a vacancy. Only the nearest neighbours are listed, so longer bonds may be left out.", "HSE06 often makes so wide a gap too narrow, by a few tenths of an eV or, in the widest, by over 2 eV, so levels may lie further from one edge or both than is given, and one just inside the true gap may be missed."], "on_the_method": {"known_error": "Twenty donors' levels were 0.13 eV from measured ones on average, but the eight deeper than 0.1 eV were 0.3 off and the worst 1.2."}}, "run_times": {"this_property": ["Our DFT code, r²SCAN single point (48 atoms, 16 k-points): 24 s on 4 vCPUs (AMD EPYC).", "Our DFT code, HSE06 single point with band energies (48 atoms, 16 k-points, bands at 1 k-point): 5.1 min on 32 vCPUs (AMD EPYC).", "Our DFT code, r²SCAN single point with band energies (48 atoms, 36 k-points, bands at 4 k-points): 16 s on 16 vCPUs (AMD EPYC).", "Our DFT code, r²SCAN DFPT Γ-point phonons, permittivity and Born charges with their ground state (48 atoms, 16 k-points, further k-points of its own for the field's response): 3.8 min on 16 vCPUs (AMD EPYC).", "pydefect, finite-size charge corrections, 18 runs: 2 to 5 s each on 4 vCPUs, summing to 49 s.", "Its runs, timed or not, include those on the perfect crystal, and the semilocal search for the defect's structures."]}}